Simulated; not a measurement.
{"formula": "C12H22N2O2S2", "space_group": "P-1", "property": "spin–orbit splittings at the band edges", "method": {"name": "r²SCAN with spin–orbit coupling", "program": "dft", "known_error": "In our tests on 11 semiconductors with no atom heavier than tellurium, r²SCAN's split-off energies were typically 5% under the measured ones (in Carrier and Wei, arXiv:cond-mat/0403409), while its gaps are usually too narrow, and its spin splittings have had only one test against measurement (Sakano et al., arXiv:1205.3005)."}, "notes": ["The bands, and so the gap, were made self-consistent with spin–orbit coupling, with no atom moved.", "The crystal has an inversion, which with time reversal keeps every level twofold, so no band's spins are split.", "Coordinates of k are in the reciprocal axes of the conventional cell.", "The remaining notes are on the crystal's structure and ground state.", "In a crystal of molecules, the gap in r²SCAN+rVV10 was typically 35 to 45% narrower than by G₀W₀ in our tests."], "structure": {"cell": {"a": 5.673, "b": 7.473, "c": 8.269, "alpha": 105.07, "beta": 96.26, "gamma": 92.33}, "sites": [["C", "2i", 0.0061, 0.3238, 0.175], ["C", "2i", 0.1489, 0.3485, 0.4701], ["C", "2i", 0.1534, 0.7917, 0.1283], ["C", "2i", 0.1992, 0.6699, 0.9575], ["C", "2i", 0.2347, 0.5351, 0.5943], ["C", "2i", 0.4014, 0.0235, 0.7658], ["H", "2i", 0.0007, 0.7339, 0.1724], ["H", "2i", 0.0695, 0.2572, 0.5374], ["H", "2i", 0.1128, 0.9305, 0.1187], ["H", "2i", 0.2202, 0.5269, 0.9648], ["H", "2i", 0.2538, 0.9836, 0.6645], ["H", "2i", 0.2949, 0.2812, 0.4099], ["H", "2i", 0.3229, 0.6223, 0.5275], ["H", "2i", 0.3609, 0.5137, 0.6952], ["H", "2i", 0.3668, 0.7168, 0.923], ["H", "2i", 0.3348, 0.0897, 0.8842], ["H", "2i", 0.493, 0.9008, 0.7764], ["O", "2i", 0.1985, 0.2689, 0.1323], ["N", "2i", 0.0311, 0.6274, 0.6605], ["S", "2i", 0.3974, 0.8187, 0.2945]], "relaxed_in": "r²SCAN+rVV10", "starting_structure": "a measured one from the Crystallography Open Database"}, "values": {"r²SCAN_gap_without_the_coupling_eV": 4.38, "r²SCAN_gap_with_the_coupling_eV": 4.38, "valence_top_at": "near k = (0.19, 0.25, −0.29)", "conduction_bottom_at": "zone-boundary point k = (0.5, 0, 0)", "valence_spin_splitting_meV": 0, "valence_spin_splitting_coefficient_α_eV_Å": 0, "conduction_spin_splitting_meV": 0, "conduction_spin_splitting_coefficient_α_eV_Å": 0}, "ground_state": {"method": "r²SCAN+rVV10", "program": "dft", "energy_above_hull_meV_per_atom": 124, "magnetic_order": "none"}, "notes_on_the_results": {"notes": ["Without the coupling, neither edge is a threefold level that lies clear of the other bands, so no split-off energy is given.", "The remaining notes are on the crystal's structure and ground state.", "Its volume ends 6% smaller than in the measured structure from which it began. The calculation leaves out thermal and zero-point expansion."]}, "run_times": {"this_property": ["r²SCAN single point, 2 runs (40 atoms): 3 s (36 k-points) and 14 s (128 k-points) on 16 vCPUs (AMD EPYC).", "r²SCAN single point with band energies, 2 runs (40 atoms, 36 k-points): 8 s (bands at 46 k-points) and 9 s (bands at 140 k-points) on 16 vCPUs (AMD EPYC).", "r²SCAN+SOC single point with band energies (40 atoms, 36 k-points, with a search for the band edges over many further k-points): 16 s on 16 vCPUs (AMD EPYC).", "Together these used 13 vCPU-minutes."]}}